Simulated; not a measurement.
{"formula": "BaSeS2", "space_group": "P-42_1m", "property": "core-level binding energy in X-ray photoemission", "of": {"line": "S 2p3/2"}, "method": {"name": "HSE06 without the valence electrons' spin–orbit coupling, with a core electron taken out of one atom in a supercell of 32 atoms, and the valence electrons relaxed (ΔSCF)", "program": "dft", "known_error": "In our tests without moments, this calculation in HSE06 missed 25 measured lines of B to Ti by 0.45 eV on average, mostly on the low side."}, "notes": ["The hole leaves the supercell charged. The DFT code adds 0.35 eV for its periodic images, with the electrons' permittivity of 6.1 to 6.4 that it gives in r²SCAN.", "Counted from the valence band's top, an energy tells as much of that top as of the atom's charge, and a spectrum that is counted from the Fermi level would lie higher.", "The energies are the calculation's own, with no measured line to set their scale. In the supercell, the DFT code's search for a lower state of the electrons was off. Satellites, vibrations and surfaces are left out.", "The remaining notes are on the crystal's structure and ground state.", "The gap in r²SCAN+rVV10 is typically 20 to 30% too narrow, by our tests."], "values": {"binding_energy_from_the_valence_band_top_eV": 160.53, "counted_from": "the valence band's top"}, "structure": {"cell": {"a": 7.051, "c": 4.088}, "sites": [["Ba", "2a", 0, 0, 0], ["Se", "2c", 0, 0.5, 0.1783], ["S", "4e", 0.1855, 0.6855, 0.4838]], "relaxed_in": "r²SCAN+rVV10", "starting_structure": "a calculated one from the Open Quantum Materials Database"}, "ground_state": {"method": "r²SCAN+rVV10", "program": "dft", "energy_above_hull_meV_per_atom": 0, "magnetic_order": "none"}, "notes_on_the_results": {"notes": ["The same calculation in plain r²SCAN gives 162.93 eV. Part of that difference is the core's own, and alike in all of the element's crystals."]}, "run_times": {"this_property": ["HSE06 single point (8 atoms, 64 k-points): 20 s on 16 vCPUs (Intel Xeon).", "r²SCAN DFPT permittivity and Born charges with their ground state (8 atoms, 80 k-points, further k-points of its own for the field's response): 43 s on 4 vCPUs (AMD EPYC).", "pydefect, image-charge correction: 2 s on 4 vCPUs (AMD EPYC).", "HSE06 ΔSCF core-level binding energy from a ground state and a spin-polarised core-hole run (32 atoms, 16 k-points): 13 min on 32 vCPUs (AMD EPYC).", "r²SCAN+rVV10 single point (8 atoms, 64 k-points): 9 s on 4 vCPUs (AMD EPYC).", "r²SCAN single point (8 atoms, 64 k-points): 7 s on 4 vCPUs (AMD EPYC).", "r²SCAN ΔSCF core-level binding energy from a ground state and a spin-polarised core-hole run (32 atoms, 16 k-points): 55 s on 16 vCPUs (AMD EPYC).", "Together these used 7.2 vCPU-hours."]}}